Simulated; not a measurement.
{"series": "Defects on Al's site in Al2O3, at a charge of +2, as scatterers of heat", "what_changes": "the guest", "about": "These values are gathered from the members' own records, and the series may have further members that aren't given here. A pair of members is compared in the methods that have both. The methods disagree on it if two put it in opposite orders, each by more than any stated margin, and it's otherwise too close to tell if one is within that margin. Signs are counted likewise. A percentage is null where the mean size is within the margin. Agreement between methods doesn't show that they're right.", "quantities": [{"quantity": "the thermal resistivity that 1e20 defects per cm³ add at 300 K, in m K/kW", "methods_and_checks": ["Each value is from VASP's force constants in that method, our T-matrix for one defect, and phono3py's Boltzmann equation, with our own sum over the three lowest branches. HSE06 and PBEsol take part of their force constants from r²SCAN, so the three aren't independent. Scattering by free carriers is left out, and for dopants that give them the measured added resistivity is typically four times r²SCAN's. For other impurities r²SCAN's is typically off by a factor of 1.6, either way. Both missed our pass mark of 1.5. Defects nearly always lower the conductivity, so the tally of signs says little here."], "members": [{"member": "P", "r²SCAN": 3.19, "HSE06": 3.31, "PBEsol": 3.21}, {"member": "V", "r²SCAN": 5.64, "HSE06": 5.8, "PBEsol": 6.05}, {"member": "Fe", "r²SCAN": 4.45, "HSE06": 4.58, "PBEsol": 4.77}, {"member": "As", "r²SCAN": 5.33, "HSE06": 5.32, "PBEsol": 5.49}, {"member": "Nb", "r²SCAN": 10.3, "HSE06": 10.2, "PBEsol": 10.8}, {"member": "Sb", "r²SCAN": 9.64, "HSE06": 9.67, "PBEsol": 10.1}, {"member": "Ta", "r²SCAN": 13.8, "HSE06": 14.1, "PBEsol": 14.4}, {"member": "Au", "r²SCAN": 14.7, "HSE06": 14.9, "PBEsol": 15.3}, {"member": "Bi", "r²SCAN": 14.7, "HSE06": 15.0, "PBEsol": 15.2}], "agreement": {"all methods": {"on_each_member's_sign": {"agree": 9, "disagree": 0}, "on_each_pair's_order": {"agree": 35, "disagree": 1}}, "HSE06 against r²SCAN": {"on_each_member's_sign": {"agree": 9, "disagree": 0}, "on_each_pair's_order": {"agree": 35, "disagree": 0, "too_close_to_tell": 1}, "mean_difference": 0.126, "mean_absolute_difference_as_percent_of_the_mean_size": 1.7, "mean_absolute_difference_in_changes_between_members_as_percent_of_their_mean_size": 3.0}, "PBEsol against r²SCAN": {"on_each_member's_sign": {"agree": 9, "disagree": 0}, "on_each_pair's_order": {"agree": 35, "disagree": 0, "too_close_to_tell": 1}, "mean_difference": 0.397, "mean_absolute_difference_as_percent_of_the_mean_size": 4.4, "mean_absolute_difference_in_changes_between_members_as_percent_of_their_mean_size": 4.2}}}, {"quantity": "the fall in the conductivity, as a mean over directions, at 300 K with 1e20 defects per cm³, in per cent", "methods_and_checks": ["Each value is from VASP's force constants in that method, our T-matrix for one defect, and phono3py's Boltzmann equation, with our own sum over the three lowest branches. HSE06 and PBEsol take part of their force constants from r²SCAN, so the three aren't independent. Scattering by free carriers is left out, and for dopants that give them the measured added resistivity is typically four times r²SCAN's. For other impurities r²SCAN's is typically off by a factor of 1.6, either way. Both missed our pass mark of 1.5. Defects nearly always lower the conductivity, so the tally of signs says little here."], "members": [{"member": "P", "r²SCAN": 11.0, "HSE06": 10.8, "PBEsol": 10.3}, {"member": "V", "r²SCAN": 18.0, "HSE06": 17.5, "PBEsol": 17.9}, {"member": "Fe", "r²SCAN": 14.7, "HSE06": 14.4, "PBEsol": 14.6}, {"member": "As", "r²SCAN": 17.1, "HSE06": 16.3, "PBEsol": 16.5}, {"member": "Nb", "r²SCAN": 28.5, "HSE06": 27.2, "PBEsol": 27.9}, {"member": "Sb", "r²SCAN": 27.2, "HSE06": 26.2, "PBEsol": 26.6}, {"member": "Ta", "r²SCAN": 34.9, "HSE06": 34.1, "PBEsol": 34.1}, {"member": "Au", "r²SCAN": 36.4, "HSE06": 35.4, "PBEsol": 35.5}, {"member": "Bi", "r²SCAN": 36.4, "HSE06": 35.5, "PBEsol": 35.4}], "agreement": {"margin": 1.0, "all methods": {"on_each_member's_sign": {"agree": 9, "disagree": 0}, "on_each_pair's_order": {"agree": 33, "disagree": 0, "too_close_to_tell": 3}}, "HSE06 against r²SCAN": {"on_each_member's_sign": {"agree": 9, "disagree": 0}, "on_each_pair's_order": {"agree": 33, "disagree": 0, "too_close_to_tell": 3}, "mean_difference": -0.756, "mean_absolute_difference_as_percent_of_the_mean_size": 3.0, "mean_absolute_difference_in_changes_between_members_as_percent_of_their_mean_size": 3.6}, "PBEsol against r²SCAN": {"on_each_member's_sign": {"agree": 9, "disagree": 0}, "on_each_pair's_order": {"agree": 34, "disagree": 0, "too_close_to_tell": 2}, "mean_difference": -0.6, "mean_absolute_difference_as_percent_of_the_mean_size": 2.4, "mean_absolute_difference_in_changes_between_members_as_percent_of_their_mean_size": 3.1}}}, {"quantity": "the guest's mean stiffness against being moved alone, as a change in per cent from that of the atom that it replaces", "methods_and_checks": ["Each value is from VASP's force constants in that method, our T-matrix for one defect, and phono3py's Boltzmann equation, with our own sum over the three lowest branches. HSE06 and PBEsol take part of their force constants from r²SCAN, so the three aren't independent. Scattering by free carriers is left out, and for dopants that give them the measured added resistivity is typically four times r²SCAN's. For other impurities r²SCAN's is typically off by a factor of 1.6, either way. Both missed our pass mark of 1.5."], "members": [{"member": "P", "r²SCAN": 62.0, "HSE06": 76.0, "PBEsol": 67.0}, {"member": "V", "r²SCAN": 50.0, "HSE06": 60.0, "PBEsol": 50.0}, {"member": "Fe", "r²SCAN": 57.0, "HSE06": 59.0, "PBEsol": 60.0}, {"member": "As", "r²SCAN": 78.0, "HSE06": 88.0, "PBEsol": 76.0}, {"member": "Nb", "r²SCAN": 66.0, "HSE06": 73.0, "PBEsol": 67.0}, {"member": "Sb", "r²SCAN": 112.0, "HSE06": 122.0, "PBEsol": 110.0}, {"member": "Ta", "r²SCAN": 80.0, "HSE06": 86.0, "PBEsol": 82.0}, {"member": "Au", "r²SCAN": 142.0, "HSE06": 169.0, "PBEsol": 147.0}, {"member": "Bi", "r²SCAN": 88.0, "HSE06": 97.0, "PBEsol": 85.0}], "agreement": {"margin": 2.0, "all methods": {"on_each_member's_sign": {"agree": 9, "disagree": 0}, "on_each_pair's_order": {"agree": 33, "disagree": 1, "too_close_to_tell": 2}}, "HSE06 against r²SCAN": {"on_each_member's_sign": {"agree": 9, "disagree": 0}, "on_each_pair's_order": {"agree": 33, "disagree": 1, "too_close_to_tell": 2}, "mean_difference": 10.6, "mean_absolute_difference_as_percent_of_the_mean_size": 12.9, "mean_absolute_difference_in_changes_between_members_as_percent_of_their_mean_size": 21.9}, "PBEsol against r²SCAN": {"on_each_member's_sign": {"agree": 9, "disagree": 0}, "on_each_pair's_order": {"agree": 34, "disagree": 0, "too_close_to_tell": 2}, "mean_difference": 1.0, "mean_absolute_difference_as_percent_of_the_mean_size": 3.1, "mean_absolute_difference_in_changes_between_members_as_percent_of_their_mean_size": 10.9}}}]}